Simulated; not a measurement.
{"formula": "V2CuSb3", "space_group": "P-4m2", "property": "optical response and colour of a metal", "method": {"name": "r²SCAN", "program": "dft", "known_error": "In our tests on 21 metals, its reflectance near 633 nm missed the measured one by 4 percentage points in the median, but by 19 to 28 in copper, TiN and AuAl₂, and in an earlier test by 38 in VN."}, "notes": ["The spectrum is that of independent particles, without local fields or spin–orbit coupling. The free electrons' damping isn't calculated, but taken as 0.1 eV. The transitions between bands are smeared by 0.1 eV, and their lifetimes, which would smooth peaks and dips, are left out.", "A reflectance is a flat surface's at normal incidence, and the colour is that of its mirror reflection in daylight. They and ε are means over polarisations. The film is free-standing and has that mean ε, and the sunlight is AM1.5G. The sphere is far smaller than the wavelength, and a value for a range is a mean over photon energy.", "These are the figures of the magnetic order that is given, and can change much with that order. The plasma energy and colour can be far off if the moments are false.", "The lowest plasmon is taken as the first energy at which ε₁ rises through zero with an ε₂ under 2, or under 5 if that zero is sharp. The strongest peak of energy loss can lie far higher. Over 8 eV ε₁ often grazes zero, so the plasmon can be many eV wide, and another zero could have counted. Its energy hasn't been tested against measurement.", "The remaining notes are on the crystal's structure and ground state.", "r²SCAN can give a metal moments that are too large, or that the real one lacks, and can choose the wrong order."], "caution": "The crystal's structure or ground state is in some doubt; see the notes after the results.", "structure": {"cell": {"a": 3.705, "c": 8.063}, "sites": [["V", "2g", 0, 0.5, 0.2619], ["Cu", "1a", 0, 0, 0], ["Sb", "1b", 0.5, 0.5, 0], ["Sb", "2g", 0, 0.5, 0.6201]], "relaxed_in": "r²SCAN", "starting_structure": "a calculated one from the Alexandria database"}, "values": {"unscreened_plasma_energy_of_free_electrons_eV": 2.77, "least_unscreened_plasma_energy_over_polarisations_eV": 1.41, "polarisation_of_plasmon_and_onset": "across c", "lowest_plasmon_eV": 17.52, "interband_onset_eV": null, "reflectance_percent": {"450 nm": 54, "550 nm": 52, "633 nm": 49, "650 nm": 49}, "permittivity_at_633_nm": {"ε1": 16, "ε2": 21}, "interband_ε2": {"0.5 eV": 22, "0.75 eV": 20, "1 eV": 20, "1.25 eV": 21, "1.5 eV": 19, "2 eV": 21, "3 eV": 22, "5 eV": 12}, "colour_CIELAB": {"L*": 77, "a*": -2, "b*": -1, "C*": 2}, "sunlight_absorbed_by_an_opaque_piece_percent": 49, "daylight_through_a_10_nm_film_percent": 17, "width_of_hyperbolic_range_eV": 0.02, "absorption_of_a_small_sphere_in_water_um2_per_um3": {"400 to 700 nm": 8.3, "700 to 1350 nm": 3.4}, "mean_interband_ε2_from_800_to_2500_nm": 20}, "ground_state": {"method": "r²SCAN", "program": "dft", "energy_above_hull_meV_per_atom": 123, "magnetic_order": "ferromagnetic", "kind_of_order_is_decided_in_this_method": false}, "notes_on_the_results": {"notes": ["The free electrons' plasma energy is 2.77 eV (3.2 across c and 1.4 along c). The plasmon is given for light polarised across c, where the crystal conducts best. That polarisation's ε₁ first rises through zero at 0.59 eV, but with an ε₂ of 27 that is too damped to count as a plasmon. The lowest zero that is sharp, or has little loss, is the plasmon at 17.52 eV.", "Up to 8 eV, the mean ε₂ of the transitions between bands has a local peak of 26 at 2.4 eV. For light polarised across c, the ε₂ of the transitions between bands is already over 1 at 0.3 eV, the lowest energy that is looked at, so no onset is given. A clear window, in which it stays under 1 just above the plasmon, is looked for only where the plasmon lies under 5 eV.", "The absorption of a small sphere of it in water has no strong, clear peak between 0.5 and 5 eV, but rises to 46 μm² per μm³ by 5 eV. The sphere's plasmon needs ε₁ near −3.5 and a small ε₂.", "From 3.47 eV to 3.96 eV, ε₁ is negative for one polarisation and positive for another, and that is the widest of several such stretches. But to count as hyperbolic it has to be larger in size than ε₂ in both, and no such range is 0.05 eV wide. Within that stretch it comes nearest at 3.80 eV, where ε is −2.5 + 19i across c and 2.8 + 21i along c.", "The remaining notes are on the crystal's structure and ground state.", "The magnetic order is undecided, since the lowest states are too close to rank with confidence."]}, "run_times": {"this_property": ["r²SCAN single point with independent-particle optics (6 atoms, 784 k-points, 196-point k-mesh for the optics, 91 bands, k·p interpolation between the k-points, spin-polarised): 83 s on 4 vCPUs (AMD EPYC)."]}}